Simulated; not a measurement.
{"formula": "SrRh3BAs", "space_group": "Cmcm", "property": "electric field gradients and quadrupole couplings", "method": {"name": "r²SCAN", "program": "dft", "known_error": "In our tests on 74 crystals, 83 quadrupole couplings of various elements lay typically 10% from the measured ones, and within 25% four times in five, though small ones can be far off."}, "notes": ["The gradients are for atoms at rest. Vzz is the tensor's principal value of largest size. A coupling is the size of eQVzz/h, for the isotope's tabulated quadrupole moment Q (Stone, IAEA, INDC(NDS)-0833, 2021). A site's number counts its element's sites in the structure's order."], "caution": "Some of these results are doubtful; see the notes after them.", "structure": {"cell": {"a": 5.784, "b": 12.199, "c": 5.808}, "sites": [["Sr", "4c", 0, 0.2485, 0.25], ["Rh", "4c", 0, 0.6915, 0.25], ["Rh", "8e", 0.2527, 0, 0], ["B", "4c", 0, 0.5257, 0.25], ["As", "4c", 0, 0.8846, 0.25]], "relaxed_in": "r²SCAN", "starting_structure": "a calculated one from the Alexandria database"}, "values": {"sites": {"Sr": {"Vzz_1e21_V_per_m2": 3.66, "asymmetry": 0.13, "isotope": "87Sr", "quadrupole_coupling_size_MHz": 27.0, "highest_NQR_line_MHz": 4.5}, "Rh1": {"Vzz_1e21_V_per_m2": -11.4, "asymmetry": 0.08}, "Rh2": {"Vzz_1e21_V_per_m2": -2.94, "asymmetry": 0.57}, "B": {"Vzz_1e21_V_per_m2": 0.33, "asymmetry": 0.38, "isotope": "11B", "quadrupole_coupling_size_MHz": 0.328, "highest_NQR_line_MHz": 0.168}, "As": {"Vzz_1e21_V_per_m2": -15.7, "asymmetry": 0.05, "Vzz_axis": "along b (towards a neighbouring Rh)", "isotope": "75As", "quadrupole_coupling_size_MHz": 118, "highest_NQR_line_MHz": 58.9}}}, "ground_state": {"method": "r²SCAN", "program": "dft", "energy_above_hull_meV_per_atom": 89, "magnetic_order": "none"}, "notes_on_the_results": {"notes": ["By Löwdin's projections, As's p orbital along the axis of Vzz holds 1.27 electrons, and the two across it 1.10 each on average. These counts move charge from anions to cations, so they compare only between sites with like neighbours, and to about 0.03 electron. In our tests an imbalance of under 0.2 electron followed the gradient poorly.", "At Sr, Rh1, Rh2 and B, a coarser mesh of k-points may change the gradient by up to a quarter, or by 0.04 × 10²¹ V/m² where it is small."]}, "run_times": {"this_property": ["r²SCAN single point with electric field gradients, 2 runs (12 atoms): 16 s (480 k-points) and 32 s (972 k-points) on 16 vCPUs (Intel Xeon).", "r²SCAN single point (12 atoms, 480 k-points): 28 s on 16 vCPUs (Intel Xeon).", "Together these used 20 vCPU-minutes."]}}